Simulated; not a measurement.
{"material": "I4/mmm TaNi₂(001) on P4/mmm BaNb₇O₉(001)", "family": "joints between two conductors", "design": {"substrate": "BaNb7O9", "film": "TaNi2", "fit": 1}, "method": "One abrupt interface between two stoichiometric slabs in vacuum, at 0 K, with the film strained to the substrate. Indices are on the axes of each space group's standard setting. Each crystal was relaxed beforehand in r²SCAN+rVV10 in VASP. The learned potential PET-MAD ranked its faces and endings, and with D3 chose the arrangement, and but for magnetic metals and some other magnets set the film's thinning and inner displacements and each slab's far face, which DFT holds as they are. r²SCAN+rVV10 in our DFT code (PAW, 480 eV, dipole correction) relaxed up to 6 Å on each side of the interface, and the same atoms of each slab alone, for up to three pairs of endings. The values are those of the pair with the highest work of separation less the cost of its two cuts, which is the potential's less what the bare slabs gain in DFT.", "check_against_measurements": {"summary": "The works were compared with published values for 30 pairs. The 6 pairs of solid elements, whose values rest on estimated surface energies, were 0.27 J/m² off (root mean square), but the 24 of a metal on a carbide, nitride or boride, mostly measured as liquid drops and then raised by 28% (the median by which the solid metals' calculated surface energies exceed their liquids' measured surface tensions), were 1.3 J/m² too high on average, and their differences hardly beat predicting none (1.15 against 1.26 J/m²). The work functions of 41 faces, nearly all of elements, were 0.31 eV off, and 0.11 eV too low on average. Works between other compounds, and the distance, are unchecked. About a fifth of the library was added after this comparison: most of its magnets, ordered alloys and semimetals, every crystal of over 24 atoms, and those with Pr, Nd or a noble gas.", "properties": {"work of separation": {"bar": "missed, with an error in a change of 1.18 J/m², against a bar of 0.45 and 1.44 for predicting no change", "least_change_taken_as_resolved": "1.45 J/m²"}, "contact potential": {"bar": "missed, with an error in a change of 0.41 eV, against a bar of 0.30 and 0.82 for predicting no change", "least_change_taken_as_resolved": "0.45 eV"}}}, "warnings": ["Nothing tests how far the two crystals would react in time, or whether this interface could be grown. Other faces, endings or oxygen contents can give very different values."], "substrate": {"formula": "BaNb7O9", "space_group": "P4/mmm", "lattice_lengths_A": [4.191, 4.191, 12.408], "face": "(001)", "cells_in_the_ending": 1, "outer_planes_before_relaxing": "NbO₂, Nb₂O at 2.1 Å", "on_the_relaxed_bare_face": "each element's outermost atom lies at a depth of 0.0 Å for O, 0.1 Å for Nb and 10.2 Å for Ba", "bare_work_function_eV": 3.03}, "film": {"formula": "TaNi2", "space_group": "I4/mmm", "lattice_lengths_A": [3.135, 3.135, 7.807], "face": "(001)", "cells_in_the_ending": 1, "outer_planes_before_relaxing": "Ni, Ta at 1.3 Å, Ni at 2.6 Å", "on_the_relaxed_bare_face": "each element's outermost atom lies at a depth of 0.0 Å for Ni and 1.3 Å for Ta", "note": "The lattice lengths are the unstrained crystal's, and the bare levels the strained film's.", "bare_work_function_eV": 5.21}, "fit": "9 cells of TaNi₂(001) on 5 of BaNb₇O₉(001), with [100] along [120], in 87.8 Å² and 166 atoms; the film is strained by −0.4% and −0.4% in the plane and +0.4% along its normal", "values": {"work_of_separation_J_per_m2": 1.63, "shortest_distance_across_A": 1.98, "contact_potential_eV": 2.18}, "standard_errors": {}, "definitions": {"work_of_separation_J_per_m2": "The energy to part the interface into two relaxed slabs, with the film still strained.", "shortest_distance_across_A": "The shortest distance between an atom of the substrate and one of the film.", "contact_potential_eV": "The film's work function less the substrate's, on the bare faces that join."}, "search": ["the learned potential PET-MAD, with D3's dispersion, relaxed 32 placings of 2 pairs of endings, and has a work of separation of 1.80 J/m² for this one", "BaNb₇O₉ ends, before relaxing and in one cell of its face, in NbO₂, Nb₂O at 2.1 Å", "TaNi₂ ends, before relaxing and in one cell of its face, in Ni, Ta at 1.3 Å, Ni at 2.6 Å"], "other_endings": ["in the same DFT with BaNb₇O₉ ending in BaO, NbO₂ at 2.0 Å, which ranks 0.45 J/m² behind: contact potential +3.99 eV and work of separation 1.18 J/m², with a bare work function of 1.22 eV for BaNb₇O₉ and Ni–Ba nearest across (its joined cell's furthest atom, of Ba, moved 0.15 Å)"], "bonding": "shortest distance across 1.98 Å (Ni–O, the film's atom first); contacts within 1.17 times their covalent radii and 0.7 Å of both atoms' shortest: Ni–O 5.7 per nm² at 1.98–2.06 Å, Ni–Nb 6.8 per nm² at 2.37–2.71 Å, Ta–Nb 2.3 per nm² at 3.23 Å", "structure": {"cell_A": [[4.191, 8.382, 0.0], [-8.382, 4.191, 0.0], [0.0, 0.0, 35.84]], "symbols": "Ba O O O Nb Nb Nb O Nb O O O Nb Nb Nb O O Ba O O O Nb Nb Nb O Nb O O O Nb Nb Nb O O Ba O O O Nb Nb Nb O Nb O O O Nb Nb Nb O O Ba O O O Nb Nb Nb O Nb O O O Nb Nb Nb O O Ba O O O Nb Nb Nb O Nb O O O Nb Nb Nb O O Ni Ta Ni Ni Ta Ni Ni Ta Ni Ni Ta Ni Ni Ta Ni Ni Ta Ni Ni Ta Ni Ni Ta Ni Ni Ta Ni Ni Ta Ni Ni Ta Ni Ni Ta Ni Ni Ta Ni Ni Ta Ni Ni Ta Ni Ni Ta Ni Ni Ta Ni Ni Ta Ni Ni Ta Ni Ni Ta Ni Ni Ta Ni Ni Ta Ni Ni Ta Ni Ni Ta Ni Ni Ta Ni Ni Ta Ni Ni Ta Ni", "substrate_atoms": 85, "positions_from_the_learned_potential_A": [[-4.19, 4.19, 6.62], [-2.1, 6.29, 6.51], [-4.19, 6.29, 8.45], [-2.1, 4.19, 8.45], [-2.1, 6.29, 8.56], [-4.19, 6.28, 10.56], [-2.09, 4.19, 10.56], [-4.19, 4.19, 10.64], [-2.08, 6.29, 12.72], [-4.19, 6.28, 12.69], [-2.1, 4.2, 12.71], [-4.18, 4.18, 14.76], [-4.19, 6.28, 14.82], [-2.09, 4.18, 14.87], [-2.17, 6.3, 16.92], [-4.23, 6.18, 16.93], [-2.09, 4.19, 16.96], [-4.19, 8.38, 6.62], [-2.1, 10.48, 6.51], [-4.19, 10.48, 8.45], [-2.1, 8.38, 8.45], [-2.1, 10.48, 8.56], [-4.19, 10.48, 10.56], [-2.09, 8.38, 10.56], [-4.19, 8.38, 10.64], [-2.08, 10.48, 12.67], [-4.19, 10.48, 12.64], [-2.08, 8.38, 12.69], [-4.19, 8.38, 14.7], [-4.18, 10.48, 14.76], [-2.11, 8.35, 14.84], [-2.12, 10.47, 16.85], [-4.18, 10.48, 16.78], [-2.28, 8.38, 16.93], [-8.38, 4.19, 6.62], [-6.29, 6.29, 6.51], [-0.0, 2.1, 8.45], [-6.29, 4.19, 8.45], [-6.29, 6.29, 8.56], [-0.0, 2.09, 10.56], [-6.28, 4.19, 10.56], [-4.19, 12.57, 10.64], [-6.28, 6.29, 12.69], [-0.0, 2.1, 12.69], [-6.28, 4.19, 12.66], [-8.37, 4.2, 14.69], [0.01, 2.11, 14.82], [-6.28, 4.18, 14.82], [-6.28, 6.29, 16.82], [0.05, 2.2, 16.93], [-6.32, 4.2, 16.82], [0.0, 4.19, 6.62], [2.09, 6.29, 6.51], [-0.0, 6.29, 8.45], [2.09, 4.19, 8.45], [2.1, 6.29, 8.56], [-0.0, 6.28, 10.56], [-6.28, 8.38, 10.56], [0.0, 4.19, 10.64], [2.08, 6.29, 12.68], [-0.0, 6.29, 12.72], [2.08, 4.19, 12.66], [-0.0, 4.21, 14.76], [-0.03, 6.31, 14.89], [-6.28, 8.38, 14.82], [2.15, 6.31, 16.85], [-0.05, 6.41, 16.97], [-6.24, 8.38, 16.82], [0.0, 8.38, 6.62], [-2.1, 2.1, 6.51], [-4.19, 2.1, 8.45], [2.09, 8.38, 8.45], [-2.1, 2.1, 8.56], [-0.0, 10.48, 10.56], [2.1, 8.38, 10.56], [0.0, 8.38, 10.64], [-2.1, 2.1, 12.72], [0.0, 10.48, 12.72], [2.08, 8.39, 12.69], [0.0, 8.39, 14.79], [-4.14, 2.08, 14.89], [2.12, 8.4, 14.84], [-2.01, 2.08, 16.92], [0.05, 10.36, 16.97], [2.29, 8.39, 16.92], [3.5, 8.39, 29.33], [1.41, 7.69, 28.09], [3.51, 8.39, 26.73], [1.41, 7.69, 25.47], [3.51, 8.39, 24.16], [-6.9, 4.91, 22.82], [3.59, 8.41, 21.55], [1.42, 7.74, 20.32], [3.37, 8.36, 18.91], [0.71, 2.8, 29.33], [-1.39, 2.1, 28.09], [0.71, 2.8, 26.73], [-1.38, 2.1, 25.47], [0.72, 2.8, 24.16], [-5.63, 7.69, 22.82], [0.7, 2.71, 21.51], [-1.48, 2.07, 20.26], [0.44, 2.7, 18.88], [2.11, 5.59, 29.33], [0.01, 4.89, 28.09], [2.11, 5.6, 26.73], [0.02, 4.9, 25.47], [2.11, 5.6, 24.16], [-4.18, 10.48, 22.86], [2.09, 5.61, 21.64], [0.04, 4.81, 20.3], [2.08, 5.69, 19.18], [-2.08, 11.18, 29.33], [-4.18, 10.48, 28.09], [-2.08, 11.18, 26.73], [-4.18, 10.49, 25.47], [-2.08, 11.18, 24.16], [-4.18, 3.57, 22.86], [-2.08, 11.17, 21.64], [-4.18, 10.48, 20.28], [-2.06, 11.09, 19.17], [-4.88, 5.59, 29.33], [-6.97, 4.89, 28.09], [-4.87, 5.6, 26.73], [-6.97, 4.9, 25.47], [-4.87, 5.6, 24.16], [-2.74, 6.31, 22.84], [-4.84, 5.7, 21.51], [-6.95, 4.9, 20.17], [-4.61, 5.7, 18.88], [-3.48, 8.39, 29.33], [-5.58, 7.69, 28.09], [-3.48, 8.39, 26.73], [-5.57, 7.69, 25.47], [-3.48, 8.39, 24.16], [-1.41, 9.03, 22.85], [-3.56, 8.36, 21.54], [-5.59, 7.69, 20.16], [-3.29, 8.41, 18.89], [0.71, 9.78, 29.33], [-1.39, 9.08, 28.09], [0.71, 9.79, 26.73], [-1.38, 9.09, 25.47], [0.72, 9.79, 24.16], [-1.4, 2.1, 22.84], [0.64, 9.85, 21.57], [-1.38, 9.04, 20.32], [0.47, 10.0, 18.92], [-2.08, 4.19, 29.33], [-4.18, 3.5, 28.09], [-2.08, 4.2, 26.73], [-4.18, 3.5, 25.47], [-2.08, 4.2, 24.16], [0.01, 4.83, 22.85], [-2.08, 4.2, 21.55], [-4.2, 3.58, 20.31], [-2.09, 4.18, 18.92], [-0.69, 6.99, 29.33], [-2.78, 6.29, 28.09], [-0.68, 6.99, 26.73], [-2.78, 6.3, 25.47], [-0.68, 6.99, 24.16], [1.44, 7.76, 22.85], [-0.6, 6.93, 21.56], [-2.68, 6.32, 20.26], [-0.43, 6.79, 18.91]], "relaxed_positions_A": [[-4.19, 4.19, 6.62], [-2.1, 6.29, 6.51], [-4.19, 6.29, 8.45], [-2.1, 4.19, 8.45], [-2.1, 6.29, 8.56], [-4.19, 6.28, 10.56], [-2.09, 4.19, 10.56], [-4.19, 4.19, 10.64], [-2.08, 6.28, 12.73], [-4.18, 6.28, 12.68], [-2.1, 4.19, 12.7], [-4.18, 4.17, 14.76], [-4.2, 6.27, 14.79], [-2.09, 4.19, 14.86], [-2.19, 6.32, 17.03], [-4.24, 6.18, 16.87], [-2.09, 4.19, 16.91], [-4.19, 8.38, 6.62], [-2.1, 10.48, 6.51], [-4.19, 10.48, 8.45], [-2.1, 8.38, 8.45], [-2.1, 10.48, 8.56], [-4.19, 10.48, 10.56], [-2.09, 8.38, 10.56], [-4.19, 8.38, 10.64], [-2.08, 10.47, 12.7], [-4.19, 10.48, 12.64], [-2.09, 8.37, 12.69], [-4.19, 8.37, 14.71], [-4.19, 10.48, 14.75], [-2.11, 8.38, 14.82], [-2.14, 10.48, 16.89], [-4.19, 10.48, 16.76], [-2.28, 8.39, 16.88], [-8.38, 4.19, 6.62], [-6.29, 6.29, 6.51], [-0.0, 2.1, 8.45], [-6.29, 4.19, 8.45], [-6.29, 6.29, 8.56], [-0.0, 2.09, 10.56], [-6.28, 4.19, 10.56], [-4.19, 12.57, 10.64], [-6.29, 6.29, 12.7], [-0.01, 2.1, 12.68], [-6.28, 4.19, 12.66], [-8.38, 4.2, 14.7], [0.01, 2.11, 14.78], [-6.28, 4.19, 14.81], [-6.28, 6.29, 16.84], [0.06, 2.2, 16.87], [-6.33, 4.2, 16.8], [0.0, 4.19, 6.62], [2.09, 6.29, 6.51], [-0.0, 6.29, 8.45], [2.09, 4.19, 8.45], [2.1, 6.29, 8.56], [-0.0, 6.28, 10.56], [-6.28, 8.38, 10.56], [0.0, 4.19, 10.64], [2.08, 6.3, 12.69], [0.0, 6.29, 12.71], [2.09, 4.19, 12.66], [-0.01, 4.21, 14.76], [-0.02, 6.3, 14.88], [-6.29, 8.39, 14.81], [2.14, 6.28, 16.89], [-0.07, 6.41, 16.93], [-6.24, 8.37, 16.8], [0.0, 8.38, 6.62], [-2.1, 2.1, 6.51], [-4.19, 2.1, 8.45], [2.09, 8.38, 8.45], [-2.1, 2.1, 8.56], [-0.0, 10.48, 10.56], [2.1, 8.38, 10.56], [0.0, 8.38, 10.64], [-2.11, 2.1, 12.73], [0.0, 10.47, 12.71], [2.09, 8.39, 12.68], [0.0, 8.38, 14.78], [-4.16, 2.08, 14.88], [2.11, 8.38, 14.82], [-1.99, 2.06, 17.04], [0.07, 10.35, 16.94], [2.27, 8.37, 16.88], [3.49, 8.38, 29.31], [1.4, 7.68, 28.08], [3.5, 8.38, 26.72], [1.4, 7.69, 25.45], [3.5, 8.38, 24.15], [-6.92, 4.9, 22.8], [3.6, 8.41, 21.53], [1.44, 7.74, 20.31], [3.37, 8.36, 18.91], [0.7, 2.79, 29.31], [-1.39, 2.09, 28.08], [0.7, 2.8, 26.72], [-1.39, 2.1, 25.45], [0.71, 2.8, 24.15], [-5.64, 7.68, 22.8], [0.67, 2.71, 21.49], [-1.52, 2.05, 20.24], [0.38, 2.67, 18.86], [2.1, 5.59, 29.31], [0.0, 4.89, 28.08], [2.1, 5.59, 26.72], [0.01, 4.89, 25.45], [2.1, 5.59, 24.15], [-4.18, 10.48, 22.84], [2.07, 5.61, 21.62], [0.04, 4.78, 20.28], [2.08, 5.68, 19.18], [-2.09, 11.17, 29.31], [-4.19, 10.47, 28.08], [-2.09, 11.18, 26.72], [-4.18, 10.48, 25.45], [-2.09, 11.18, 24.15], [-4.17, 3.56, 22.83], [-2.06, 11.16, 21.62], [-4.18, 10.48, 20.27], [-2.06, 11.09, 19.18], [-4.89, 5.59, 29.31], [-6.98, 4.89, 28.08], [-4.88, 5.59, 26.72], [-6.98, 4.89, 25.45], [-4.88, 5.59, 24.15], [-2.75, 6.3, 22.81], [-4.85, 5.68, 21.49], [-6.96, 4.91, 20.14], [-4.56, 5.72, 18.85], [-3.49, 8.38, 29.31], [-5.59, 7.68, 28.08], [-3.49, 8.38, 26.72], [-5.58, 7.69, 25.45], [-3.49, 8.38, 24.15], [-1.42, 9.02, 22.83], [-3.58, 8.36, 21.53], [-5.6, 7.67, 20.14], [-3.33, 8.41, 18.9], [0.7, 9.78, 29.31], [-1.39, 9.08, 28.08], [0.7, 9.78, 26.72], [-1.39, 9.08, 25.45], [0.71, 9.78, 24.15], [-1.43, 2.09, 22.81], [0.6, 9.85, 21.54], [-1.42, 9.03, 20.32], [0.36, 10.03, 18.89], [-2.09, 4.19, 29.31], [-4.19, 3.49, 28.08], [-2.09, 4.19, 26.72], [-4.18, 3.5, 25.45], [-2.09, 4.19, 24.15], [-0.0, 4.83, 22.83], [-2.09, 4.19, 21.52], [-4.22, 3.61, 20.28], [-2.09, 4.19, 18.89], [-0.7, 6.98, 29.31], [-2.79, 6.28, 28.08], [-0.69, 6.99, 26.72], [-2.79, 6.29, 25.45], [-0.69, 6.99, 24.15], [1.43, 7.75, 22.83], [-0.59, 6.92, 21.54], [-2.66, 6.33, 20.24], [-0.36, 6.74, 18.89]], "largest_force_eV_per_A": 0.065}, "run_times": ["structure search with the learned potential PET-MAD and D3 (166 atoms): 203 s on 16 vCPUs (AMD EPYC).", "r²SCAN+rVV10 relaxation of a slab in our DFT code, 2 runs (166 atoms): 2,324 to 4,663 s each on 16 vCPUs (Intel Xeon).", "r²SCAN+rVV10 single point of a slab in our DFT code, 4 runs (81 to 166 atoms): 51 to 463 s each on 16 vCPUs (AMD EPYC, Intel Xeon).", "r²SCAN+rVV10 relaxation of a slab in our DFT code, 4 runs (81 to 166 atoms): 61 to 676 s each on 16 vCPUs (AMD EPYC, Intel Xeon).", "r²SCAN+rVV10 single point of a slab in our DFT code (166 atoms): 380 s on 60 vCPUs (Intel Xeon)."]}